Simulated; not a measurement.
{"material": "amorphous SiO₂/largely crystalline HfO₂ with an oxide layer of 75% Ac and 25% Gd", "family": "dipole layers between amorphous silica and largely crystalline hafnia", "design": {"dopant": "Gd", "codopant": "Ac", "share": 75}, "added_cations_1e14_per_cm2": {"Ac": 5.44, "Gd": 1.81}, "method": "Learned potentials made this structure. NEP89 quenched the two films, and PET-MAD relaxed them, and then, with every mass set to 25 u, melted the middle of the stack at 5000 K, held it at 3200 K for 4.5 ps, cooled it to 1400 K in 9 ps and then to 100 K, and relaxed it. r²SCAN in VASP at 420 eV (PAW, Γ point, dipole correction) then relaxed it for up to 12 steps, towards 0.12 eV/Å. Atoms tagged 0 stayed where the potentials put them, and those tagged 2 moved as one body. A threshold shift is the vacuum step of a blank, which is the same stack with a layer of HfO₂, less this stack's. The learned potential is poor for open 4f shells, so it melted Y in place of Gd, and only the DFT relaxation tells the two apart. There Gd is trivalent, with its 4f electrons held in the core, so their levels are left out of the gap. Our DFT code has no PAW file of Eu, Gd or Yb with 4f in the core, so VASP calculated these cells. The undoped ones are our DFT code's.", "check_against_measurements": "This method missed its check: for six elements, differences between mean shifts were 0.32 V off, where 0.25 was allowed and predicting no change gives 0.44. That supports a large change's direction, and not its size. The other quantities are unchecked. No measured shift was compared for Ac. Measured with Gd alone, in other stacks: about −0.35 V from a cap of unknown dose, though +0.11 V without the gate's silicon overlayer (Caraveo-Frescas et al., Applied Physics Letters, 2012).", "limits": "There is no silicon channel, gate metal or fixed charge, and the layer was put at the interface by hand. The potentials have no explicit long-range electrostatics. PET-MAD's energies favour large dipoles more than r²SCAN's do, so it probably exaggerates differences between layers. The slab's free faces can set its gap. The melt's height is fixed by an assumed volume for each oxide, which the added thickness mostly repeats.", "note": "This is one small glass. Its step scatters from glass to glass by 0.6 to 1.2 V, depending on the layer, so only the mean of many is a prediction. A state's shares are of its weight inside VASP's PAW spheres, and another division would give other shares.", "zero_of_the_shifts": "The blank only adds HfO₂ to HfO₂, which should shift nothing, yet its vacuum step lies 0.26 ± 0.05 V from that of the stack with no layer, for an unknown cause. So the zero of these shifts is unsure by about that much, and those from the blank were mostly more negative than the measured ones.", "threshold_shift_of_all_cells_V": {"mean": -0.62, "standard_error": 0.065, "cells": 128, "mean_from_the_stack_with_no_layer": -0.355}, "r2SCAN": {"vacuum_step_hafnia_less_silica_eV": -1.37, "slab_gap_eV": 4.02, "highest_filled_state_shares": {"O": 0.93, "Si": 0.0, "Hf": 0.02, "Gd": 0.0, "Ac": 0.04}, "lowest_empty_state_shares": {"O": 0.14, "Si": 0.0, "Hf": 0.84, "Gd": 0.0, "Ac": 0.01}, "threshold_shift_V": 0.104, "largest_force_left_eV_per_angstrom": 0.342, "dopants": {"Ac": {"effective_coordination_number": 5.84, "oxygen_bond_angstrom": 2.554, "share_of_its_oxygens_on_Si": 0.55, "share_of_its_oxygens_on_Hf": 0.58}, "Gd": {"effective_coordination_number": 5.46, "oxygen_bond_angstrom": 2.278, "share_of_its_oxygens_on_Si": 0.55, "share_of_its_oxygens_on_Hf": 0.55}}, "Si_O_Si_bridges": 39, "oxygens_on_one_Si": 18, "O_O_bonds": 0}, "structure_from_the_learned_potentials": {"cell_angstrom": [10.5, 10.5, 30.0], "elements": "O O Si O O O O O O Si Si O Si Si Si O O O Si O O O Si O O O Si Si O O Si O O O Si O Si O O Si O O O O O Si O Si O Si Si O O Si Si Si O O O O O Si O O O O Si Si O O O O Hf O O Hf Hf O O Hf O O O Hf O O O O O O O O O Hf O O O Hf Hf O O Hf O Hf O O Hf O Hf O Hf O O O Hf O Hf Hf O O O O O Hf Hf O Hf Hf Hf Hf O O O O O O Hf O O O O Hf O O O O Gd O O O Gd Ac O Ac O O O O O Ac O Ac Ac Ac", "tags": "01111011100000101111101111100001011011100010001001100011011011101101010121122121111122211211222211222111122221212111122222112112111111221122222211111111111111111111", "positions_angstrom": [[4.499, 5.243, 8.14], [1.651, 2.466, 10.02], [7.675, 7.937, 14.969], [7.783, 9.982, 11.742], [0.619, 8.711, 15.528], [5.368, 9.921, 7.969], [5.99, 1.856, 19.921], [10.314, 8.853, 11.922], [7.374, 6.89, 10.644], [0.792, 3.009, 8.79], [7.914, 2.068, 6.516], [8.447, 5.785, 8.649], [2.76, 0.124, 5.775], [0.438, 2.083, 6.005], [8.747, 6.826, 9.797], [2.792, 8.955, 5.362], [2.923, 4.99, 10.376], [9.918, 6.392, 10.906], [1.424, 7.353, 15.779], [4.307, 7.133, 10.178], [1.737, 7.842, 10.426], [0.823, 3.657, 5.62], [0.452, 1.17, 17.45], [6.107, 0.896, 10.012], [9.61, 0.124, 13.66], [8.357, 1.774, 10.852], [1.327, 2.394, 11.621], [3.788, 9.513, 8.163], [1.086, 4.467, 8.071], [6.609, 2.054, 5.51], [2.963, 7.455, 6.193], [1.258, 5.723, 12.529], [4.731, 3.863, 5.885], [8.431, 8.238, 13.56], [4.296, 5.571, 9.721], [4.02, 1.155, 5.357], [2.53, 4.966, 11.987], [3.547, 8.521, 12.328], [2.353, 4.394, 16.996], [8.201, 5.135, 7.192], [9.337, 1.757, 5.762], [6.716, 5.608, 6.623], [10.336, 3.158, 11.864], [8.079, 3.522, 7.22], [2.84, 0.066, 7.394], [6.01, 0.874, 8.385], [9.609, 8.179, 9.441], [5.057, 2.26, 6.043], [9.622, 5.495, 6.422], [9.087, 3.167, 10.783], [7.074, 0.916, 11.337], [3.342, 8.028, 7.67], [1.396, 0.926, 5.315], [5.08, 5.308, 6.61], [3.292, 8.3, 10.753], [6.814, 5.503, 11.312], [7.493, 1.018, 7.706], [1.428, 0.951, 12.212], [3.865, 5.336, 12.786], [1.676, 6.366, 6.21], [5.604, 4.867, 10.446], [9.021, 9.502, 12.69], [9.783, 3.314, 9.363], [4.261, 6.503, 5.812], [3.522, 9.573, 9.771], [8.081, 4.378, 11.28], [0.707, 5.04, 6.559], [0.182, 7.872, 10.696], [0.707, 1.94, 7.587], [2.425, 3.346, 12.353], [5.08, 1.998, 7.656], [6.405, 1.579, 12.628], [9.119, 4.571, 23.146], [9.009, 9.95, 21.003], [1.795, 7.185, 17.355], [3.868, 1.984, 24.251], [7.368, 1.985, 24.253], [9.06, 1.967, 20.025], [5.616, 5.933, 24.626], [3.878, 6.254, 20.625], [4.434, 10.228, 17.769], [3.702, 2.423, 18.641], [9.254, 7.392, 19.986], [0.406, 0.795, 20.616], [0.364, 8.708, 22.87], [9.12, 3.129, 24.675], [3.867, 8.707, 22.867], [10.311, 3.35, 14.851], [7.25, 4.473, 18.92], [3.871, 5.985, 22.668], [0.484, 6.064, 15.383], [0.428, 5.057, 18.93], [7.362, 8.706, 22.868], [9.112, 9.82, 23.153], [7.365, 5.987, 22.668], [9.113, 0.685, 24.626], [7.31, 9.196, 18.821], [0.422, 6.262, 20.588], [5.615, 9.823, 23.156], [7.372, 3.457, 22.86], [2.116, 3.126, 24.669], [9.148, 3.886, 19.215], [5.233, 4.583, 21.006], [4.581, 1.551, 16.765], [9.382, 4.743, 20.985], [0.368, 5.988, 22.666], [5.62, 4.573, 23.144], [5.616, 0.688, 24.632], [0.364, 7.23, 24.256], [2.147, 7.278, 20.359], [3.866, 7.231, 24.256], [8.085, 8.87, 16.246], [9.111, 8.375, 24.68], [1.703, 2.192, 20.337], [5.467, 3.671, 19.252], [6.031, 9.838, 21.025], [7.315, 8.126, 20.566], [0.366, 1.984, 24.25], [2.115, 5.931, 24.622], [3.87, 3.455, 22.858], [2.116, 0.684, 24.623], [0.363, 0.736, 22.667], [8.07, 6.423, 15.297], [7.475, 0.801, 20.632], [7.362, 7.231, 24.257], [2.93, 7.279, 15.146], [0.395, 4.294, 16.424], [2.115, 9.818, 23.151], [6.062, 9.148, 17.109], [3.668, 6.12, 16.905], [6.082, 8.309, 14.974], [9.052, 4.375, 17.174], [2.173, 4.783, 20.926], [0.458, 2.724, 18.032], [3.873, 0.736, 22.669], [2.115, 8.374, 24.679], [2.154, 3.756, 19.087], [0.717, 0.1, 18.694], [7.363, 0.737, 22.67], [0.368, 3.456, 22.856], [5.613, 8.378, 24.685], [2.119, 4.57, 23.144], [9.116, 5.933, 24.624], [5.618, 3.131, 24.671], [9.468, 0.726, 17.013], [5.648, 3.21, 17.164], [4.659, 7.087, 13.712], [5.148, 7.386, 17.423], [6.478, 5.778, 12.84], [4.884, 5.412, 15.48], [6.976, 4.884, 16.442], [5.081, 3.367, 13.644], [3.878, 1.681, 14.956], [9.853, 8.691, 17.842], [1.571, 1.031, 16.334], [7.218, 3.592, 14.748], [1.867, 10.008, 21.071], [3.907, 5.168, 18.843], [5.612, 7.265, 20.406], [8.259, 1.501, 15.061], [6.275, 0.563, 16.244], [1.838, 10.493, 14.227], [3.805, 0.348, 20.059], [9.605, 5.324, 13.403]]}, "structure_after_r2SCAN": {"cell_angstrom": [10.5, 10.5, 30.0], "elements": "O O Si O O O O O O Si Si O Si Si Si O O O Si O O O Si O O O Si Si O O Si O O O Si O Si O O Si O O O O O Si O Si O Si Si O O Si Si Si O O O O O Si O O O O Si Si O O O O Hf O O Hf Hf O O Hf O O O Hf O O O O O O O O O Hf O O O Hf Hf O O Hf O Hf O O Hf O Hf O Hf O O O Hf O Hf Hf O O O O O Hf Hf O Hf Hf Hf Hf O O O O O O Hf O O O O Hf O O O O Gd O O O Gd Ac O Ac O O O O O Ac O Ac Ac Ac", "tags": "01111011100000101111101111100001011011100010001001100011011011101101010121122121111122211211222211222111122221212111122222112112111111221122222211111111111111111111", "positions_angstrom": [[4.499, 5.243, 8.14], [1.671, 2.481, 10.004], [7.857, 7.874, 15.065], [7.801, 9.884, 11.692], [0.836, 8.459, 15.364], [5.368, 9.921, 7.969], [6.272, 1.721, 19.984], [10.331, 8.829, 11.945], [7.422, 6.865, 10.651], [0.792, 3.009, 8.79], [7.914, 2.068, 6.516], [8.447, 5.785, 8.649], [2.76, 0.124, 5.775], [0.438, 2.083, 6.005], [8.798, 6.802, 9.81], [2.792, 8.955, 5.362], [2.988, 4.969, 10.416], [9.955, 6.352, 10.936], [1.616, 7.108, 15.7], [4.356, 7.124, 10.167], [1.787, 7.806, 10.49], [0.823, 3.657, 5.62], [1.087, 0.893, 17.453], [6.132, 0.864, 10.0], [9.552, 0.134, 13.632], [8.404, 1.695, 10.813], [1.388, 2.358, 11.61], [3.788, 9.513, 8.163], [1.086, 4.467, 8.071], [6.609, 2.054, 5.51], [2.963, 7.455, 6.193], [1.329, 5.663, 12.576], [4.731, 3.863, 5.885], [8.482, 8.195, 13.605], [4.34, 5.555, 9.734], [4.02, 1.155, 5.357], [2.615, 4.92, 12.038], [3.666, 8.5, 12.334], [2.571, 4.264, 17.028], [8.201, 5.135, 7.192], [9.337, 1.757, 5.762], [6.716, 5.608, 6.623], [10.378, 3.091, 11.86], [8.079, 3.522, 7.22], [2.84, 0.066, 7.394], [6.01, 0.874, 8.385], [9.681, 8.139, 9.454], [5.057, 2.26, 6.043], [9.622, 5.495, 6.422], [9.121, 3.097, 10.787], [7.118, 0.839, 11.317], [3.342, 8.028, 7.67], [1.396, 0.926, 5.315], [5.08, 5.308, 6.61], [3.343, 8.287, 10.77], [6.888, 5.462, 11.308], [7.493, 1.018, 7.706], [1.484, 0.892, 12.15], [3.968, 5.29, 12.816], [1.676, 6.366, 6.21], [5.667, 4.86, 10.433], [9.019, 9.459, 12.693], [9.787, 3.306, 9.356], [4.261, 6.503, 5.812], [3.52, 9.56, 9.768], [8.126, 4.317, 11.272], [0.707, 5.04, 6.559], [0.228, 7.837, 10.742], [0.707, 1.94, 7.587], [2.491, 3.292, 12.355], [5.08, 1.998, 7.656], [6.459, 1.506, 12.6], [9.328, 4.368, 23.125], [9.256, 9.744, 21.042], [1.933, 7.059, 17.312], [4.076, 1.781, 24.23], [7.576, 1.782, 24.232], [9.243, 1.693, 19.89], [5.825, 5.73, 24.606], [4.117, 6.044, 20.607], [4.706, 10.094, 17.884], [3.957, 2.307, 18.718], [9.437, 7.144, 19.996], [0.574, 0.559, 20.61], [0.572, 8.504, 22.849], [9.329, 2.926, 24.654], [4.076, 8.504, 22.846], [10.684, 3.053, 14.869], [7.473, 4.332, 18.909], [4.08, 5.782, 22.647], [0.64, 5.814, 15.431], [0.57, 4.789, 18.903], [7.57, 8.503, 22.848], [9.321, 9.616, 23.132], [7.574, 5.784, 22.647], [9.322, 0.482, 24.605], [7.556, 9.213, 18.969], [0.616, 5.997, 20.567], [5.824, 9.62, 23.135], [7.581, 3.254, 22.839], [2.325, 2.923, 24.648], [9.302, 3.635, 19.216], [5.428, 4.38, 20.994], [4.655, 1.365, 16.74], [9.593, 4.484, 20.992], [0.576, 5.784, 22.646], [5.829, 4.37, 23.124], [5.825, 0.485, 24.611], [0.573, 7.027, 24.235], [2.339, 7.002, 20.32], [4.075, 7.028, 24.235], [8.287, 8.84, 16.328], [9.32, 8.172, 24.66], [1.834, 1.986, 20.287], [5.693, 3.474, 19.229], [6.196, 9.615, 21.064], [7.56, 7.898, 20.618], [0.574, 1.781, 24.229], [2.324, 5.728, 24.602], [4.078, 3.252, 22.837], [2.324, 0.481, 24.602], [0.572, 0.533, 22.646], [8.319, 6.38, 15.435], [7.658, 0.447, 20.473], [7.571, 7.028, 24.236], [3.135, 6.964, 15.144], [0.638, 4.032, 16.435], [2.324, 9.615, 23.13], [6.256, 9.049, 17.182], [3.891, 5.985, 16.917], [6.248, 8.159, 15.126], [9.254, 3.848, 17.137], [2.369, 4.562, 20.921], [0.876, 2.448, 17.92], [4.082, 0.533, 22.648], [2.324, 8.171, 24.658], [2.381, 3.559, 19.075], [0.903, -0.151, 18.728], [7.572, 0.534, 22.649], [0.576, 3.253, 22.835], [5.821, 8.175, 24.664], [2.328, 4.367, 23.124], [9.325, 5.73, 24.604], [5.827, 2.928, 24.65], [10.409, 0.409, 16.47], [5.853, 2.983, 17.143], [4.831, 7.081, 13.663], [5.285, 7.308, 17.523], [6.594, 5.745, 12.846], [5.129, 5.259, 15.57], [7.195, 4.714, 16.451], [5.262, 3.32, 13.644], [4.073, 1.61, 14.886], [10.202, 8.453, 17.747], [2.523, 0.704, 16.774], [7.583, 3.581, 14.655], [2.064, 9.812, 21.084], [4.146, 5.001, 18.839], [5.872, 7.034, 20.42], [8.467, 1.441, 15.294], [6.389, 0.388, 16.24], [1.698, 10.594, 14.303], [4.004, 0.246, 20.101], [9.668, 5.154, 13.461]]}, "run_times": ["melt and quench of 2 cells with the learned potential PET-MAD, 64 runs (164 atoms): 2,941 to 5,178 s each on 4 vCPUs (AMD EPYC, Intel Xeon).", "r²SCAN relaxation in VASP, 128 runs (164 atoms): 1,108 to 4,688 s each on 16 vCPUs (AMD EPYC, Intel Xeon).", "HSE06 single point in VASP, 4 runs (164 atoms): 1,620 to 2,258 s each on 16 vCPUs (AMD EPYC, Intel Xeon)."]}